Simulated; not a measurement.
{"film": "amorphous Ga–Zn oxide (Ga:Zn = 2:1)", "defect": "one H in an oxygen vacancy", "method": "Plane-wave PAW DFT in VASP 6.6.1, with the potentials In_d, Ga_d_GW, Zn, O and H, at 450 eV, in a periodic amorphous cell of about 72 metal atoms, made self-consistent at the one k-point (¼, ¼, ¼). Each run begins with a rough one in PBEsol, which in a charged cell gives a BRMIX warning, as it starts from neutral atoms. Every run is a single point at a structure that r²SCAN relaxed in our DFT code, in a cell that a learned potential had quenched. A defect's structure is a minimum from a search about one site. It needn't be the lowest there, nor its charge the stable one. The cell has one defect for about 100 O, and a uniform background cancels any charge. Its O are matched to the perfect film's by the least movement, which also names any vacant site, and a distance from the defect is from the nearest of that site and its H. r²SCAN and LAK are meta-GGAs, and HSE06 is a screened hybrid. A hyperfine coupling, as ESR or ENDOR sees it, is between the cell's one unpaired electron and a nucleus, with the atoms at rest, scalar relativity and no spin–orbit coupling. It has an isotropic (Fermi contact) part and a dipolar one, and its principal values include both. The core's polarisation is included for O, and left out for the metals. The nuclear g-factors are 5.586 for ¹H, −0.758 for ¹⁷O, 1.231 for ¹¹⁵In, 1.344 for ⁶⁹Ga and 0.350 for ⁶⁷Zn, from PySCF's table. An atom's spin is that within its own sphere, so the atoms' spins add up to less than one, and H's small sphere holds only about 37% of a neutral H atom's. The spread is the share of the atoms over which the spin lies, by the participation ratio of their spins' sizes. The pattern's standard deviation is that in field of all the ESR lines together, resolved splittings included, from the couplings of all the cell's In, Ga and H, taken as those isotopes, over all directions, at a g of 2 and in a much greater field. It isn't one line's width, and where one nucleus gives most of it, ESR may see separate lines. In, Ga and Zn count as bonded to O within 2.65, 2.35 and 2.5 Å, and to H within 2.45, 2.2 and 2.25, and H to O within 1.3.", "film's_making": "The film is modelled by 8 cubic, periodic and stoichiometric cells of 168 atoms, with no surface and no hydrogen of their own. A learned potential cooled each from a melt, at 10 K/ps from 1,900 to 700 K, at no pressure. r²SCAN relaxed the cells to zero pressure, though a cube keeps a shear stress of about 1 GPa, and aged them: it put a vacancy (neutral, and +2) or a proton at each O, or a hydride beside each metal atom, relaxed, undid that and relaxed again, and kept any form that was over 0.04 eV lower with no O–O or metal–metal bond. A wider search can still find lower ones. A sputtered or ALD film isn't made so, and its structure may differ.", "known_errors": "Such a form is almost never the stable one, and many sites have none. Of about 2,100, 99% lay over the mean of the two neighbouring charges in HSE06, and a neutral H atom by 1.7 to 3.2 eV. In eight small radicals in r²SCAN, each element's largest principal values were on average within 3% of those of PySCF with all electrons. In another, whose spin lies in a p orbital of O, r²SCAN's isotropic part there was 50% too large, and HSE06's 4%. At a Zn with spin in its d shell, the core's term that is left out can exceed the isotropic coupling. In six defects' cells in r²SCAN, four k-points moved the largest isotropic coupling by at most 3%, though in three the gap closed, so a larger cell, which wasn't tried, might not hold the electron so. LAK's and HSE06's values are at r²SCAN's structure, and would differ at their own. No second code has repeated a film.", "lab_check": "Against the largest principal values at ten nuclei, of interstitial Zn in ZnSe, H in CaF₂, muonium in MgO and the radicals ZnH, GaO and InO, HSE06's median miss was 5%, with eight within 30%, which passes our bars of 15% and three quarters. r²SCAN's was 5%, and LAK's 6%. But the only Ga and In among them, in GaO and InO, were 46 and 68% too small in HSE06, 30 and 44% in r²SCAN, and 10 and 12% in LAK. We found no measured coupling of a vacancy, or in a film.", "series": "Hyperfine couplings: single H atoms in oxygen vacancies in amorphous Ga–Zn oxide (Ga:Zn = 2:1)", "cell": {"name": "cell 5, site 152, from a later search", "atoms_with_no_defect": "Ga48 Zn24 O96", "side_Å": 12.79, "film's_density_g/cm³": 5.08}, "charge": "0", "hydrogen_is": "H on metal", "metals_about_the_vacant_site_in_the_perfect_film": "Ga2Zn", "atoms_within_4_Å_of_the_defect_or_described_below,_by_their_numbers_in_this_cell,_xyz_in_Å": "the vacant site: 0.17 0.25 0.48; H 167: 0.00 0.00 0.00; Ga 12: 0.89 0.88 -1.05; Zn 48: -1.38 0.76 1.00; Ga 10: 1.05 0.09 2.54; O 113: -0.37 -1.21 2.62; O 144: 0.63 2.65 -0.70; O 89: -0.72 1.55 2.73; O 86: 0.09 0.60 -2.70; O 164: -2.67 -0.65 0.55; O 81: 2.68 0.94 -0.63; O 131: -2.15 2.22 -0.12; O 124: 2.23 -1.38 2.31; Zn 58: -1.61 -0.39 -2.77; O 151: 2.28 3.06 1.70; Ga 0: -1.06 3.50 -0.97; Zn 49: 0.88 2.87 3.08; Ga 30: 0.83 -2.54 3.09; Ga 45: -2.98 -2.49 0.60; Ga 26: -1.66 0.97 4.24; Ga 34: 0.69 -0.70 5.74", "about_this_form": ["This form is a minimum in r²SCAN, but not in HSE06. Relaxing it in HSE06 in our DFT code led to another structure, with a move of 0.7 Å and a formation energy about 0.1 eV lower. All values here, HSE06's included, are at r²SCAN's structure.", "In r²SCAN this form's highest filled level lies over the conduction edge or within 0.3 eV of it, so in a larger cell the band may take its electrons."], "electrons": "one more than O²⁻, OH⁻, H⁻ and H₂ need", "spin's_spread": {"r²SCAN": 0.03, "LAK": 0.029, "HSE06": 0.026}, "atom_with_the_most_spin_in_its_sphere": {"r²SCAN": "Ga 10", "LAK": "Ga 10", "HSE06": "Ga 10"}, "nuclei,_which_are_any_H_and_the_atoms_with_the_most_spin_or_contact_density": [{"nucleus": "¹H of atom 167", "neighbours_(and_how_many_O_each_metal_has)": "Ga at 1.63 Å (3 O), Zn at 1.87 Å (3 O); nearest O at 2.77 and 2.81 Å", "spin_in_s,_p_and_d": {"r²SCAN": "0.008 0.001 0.000", "LAK": "0.009 0.001 0.000", "HSE06": "0.007 0.001 0.000"}, "isotropic_coupling_MHz": {"r²SCAN": 33.9, "LAK": 34.9, "HSE06": 27.8}, "principal_values_MHz": {"r²SCAN": [30.6, 31.6, 39.6], "LAK": [31.5, 32.5, 40.7], "HSE06": [24.1, 25.1, 34.3]}}, {"nucleus": "⁶⁹Ga of atom 10", "neighbours": "O at 1.89, 1.90, 1.92 and 2.31 Å; nearest metal Ga at 2.70 Å", "from_the_defect_Å": 2.25, "in_the_perfect_film": "O at 1.81, 1.81, 1.84 and 1.88 Å; nearest metal Ga at 2.71 Å", "moved_from_there_Å": 0.6, "spin_in_s,_p_and_d": {"r²SCAN": "0.161 0.107 0.001", "LAK": "0.169 0.108 -0.001", "HSE06": "0.173 0.111 0.004"}, "isotropic_coupling_MHz": {"r²SCAN": 3169, "LAK": 3397, "HSE06": 3387}, "principal_values_MHz": {"r²SCAN": [3105, 3107, 3294], "LAK": [3326, 3331, 3535], "HSE06": [3318, 3321, 3522]}}, {"nucleus": "¹⁷O of atom 124", "neighbours_(and_how_many_O_each_metal_has)": "Ga at 1.89 Å (4 O), Ga at 1.95 Å (5 O), Ga at 1.98 Å (5 O)", "from_the_defect_Å": 3.2, "in_the_perfect_film": "Ga at 1.81 Å (4 O), Ga at 1.92 Å (5 O), Ga at 2.05 Å (5 O)", "moved_from_there_Å": 0.17, "spin_in_s,_p_and_d": {"r²SCAN": "0.008 0.052 0.000", "LAK": "0.009 0.058 0.000", "HSE06": "0.009 0.054 0.000"}, "isotropic_coupling_MHz": {"r²SCAN": -74.3, "LAK": -77.0, "HSE06": -75.8}, "principal_values_MHz": {"r²SCAN": [-63.6, -63.8, -95.4], "LAK": [-66.2, -66.4, -98.4], "HSE06": [-64.5, -64.9, -98.0]}}, {"nucleus": "¹⁷O of atom 89", "neighbours_(and_how_many_O_each_metal_has)": "Ga at 1.87 Å (4 O), Zn at 2.02 Å (3 O), Zn at 2.10 Å (4 O), Ga at 2.31 Å (4 O)", "from_the_defect_Å": 2.75, "in_the_perfect_film": "Ga at 1.82 Å (4 O), Zn at 1.95 Å (4 O), Zn at 2.10 Å (4 O)", "moved_from_there_Å": 0.59, "spin_in_s,_p_and_d": {"r²SCAN": "0.012 0.040 0.000", "LAK": "0.012 0.042 0.000", "HSE06": "0.013 0.041 0.000"}, "isotropic_coupling_MHz": {"r²SCAN": -112, "LAK": -113, "HSE06": -118}, "principal_values_MHz": {"r²SCAN": [-104, -104, -128], "LAK": [-105, -106, -129], "HSE06": [-109, -109, -136]}}, {"nucleus": "⁶⁹Ga of atom 26", "neighbours": "O at 1.86, 1.87, 1.87 and 1.88 Å; nearest metal Zn at 2.83 Å", "from_the_defect_Å": 4.24, "in_the_perfect_film": "O at 1.82, 1.86, 1.87 and 1.88 Å; nearest metal Zn at 2.82 Å", "moved_from_there_Å": 0.2, "spin_in_s,_p_and_d": {"r²SCAN": "0.007 0.004 0.001", "LAK": "0.007 0.004 0.001", "HSE06": "0.006 0.004 0.001"}, "isotropic_coupling_MHz": {"r²SCAN": 142, "LAK": 133, "HSE06": 124}, "principal_values_MHz": {"r²SCAN": [139, 139, 148], "LAK": [130, 130, 140], "HSE06": [121, 121, 130]}}, {"nucleus": "⁶⁷Zn of atom 49", "neighbours": "O at 1.97, 1.97, 2.10 and 2.10 Å; nearest metal Ga at 2.84 Å", "from_the_defect_Å": 3.76, "in_the_perfect_film": "O at 1.94, 1.95, 2.02 and 2.10 Å; nearest metal Ga at 2.98 Å", "moved_from_there_Å": 0.43, "spin_in_s,_p_and_d": {"r²SCAN": "0.006 0.001 0.003", "LAK": "0.005 0.001 0.003", "HSE06": "0.007 0.002 0.003"}, "isotropic_coupling_MHz": {"r²SCAN": 28.1, "LAK": 23.4, "HSE06": 28.8}, "principal_values_MHz": {"r²SCAN": [26.8, 27.5, 29.9], "LAK": [22.1, 22.8, 25.5], "HSE06": [27.5, 28.1, 30.9]}}, {"nucleus": "⁶⁹Ga of atom 34", "neighbours": "O at 1.87, 1.91, 1.93, 1.93 and 2.07 Å; nearest metal Ga at 2.99 Å", "from_the_defect_Å": 5.38, "in_the_perfect_film": "O at 1.79, 1.86, 1.87 and 1.87 Å; nearest metal Ga at 3.09 Å", "moved_from_there_Å": 0.14, "spin_in_s,_p_and_d": {"r²SCAN": "0.007 0.003 0.001", "LAK": "0.006 0.003 0.001", "HSE06": "0.006 0.003 0.001"}, "isotropic_coupling_MHz": {"r²SCAN": 134, "LAK": 121, "HSE06": 117}, "principal_values_MHz": {"r²SCAN": [132, 132, 138], "LAK": [119, 119, 126], "HSE06": [115, 115, 122]}}], "ESR_pattern's_standard_deviation_mT": {"whole": {"r²SCAN": 127.0, "LAK": 136.0, "HSE06": 135.6}, "without_the_nucleus_that_adds_most": {"r²SCAN": 9.5, "LAK": 8.6, "HSE06": 8.1}}, "run_times": ["r²SCAN single point with spin, and hyperfine couplings, in VASP (168 atoms): 2,322 s on 16 vCPUs (AMD EPYC).", "LAK single point with spin, and hyperfine couplings, in VASP (168 atoms): 1,496 s on 16 vCPUs (AMD EPYC).", "HSE06 single point with spin, and hyperfine couplings, in VASP (168 atoms): 3,164 s on 32 vCPUs (AMD EPYC)."]}